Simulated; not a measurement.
{"series": "On ZnF₂(110), one Zn atom takes one acac after another", "what_changes": "their number", "about": "These values are gathered from the members' own records, and the series may have further members that aren't given here. A pair of members is compared in the methods that have both. The methods disagree on it if two put it in opposite orders, each by more than any stated margin, and it's otherwise too close to tell if one is within that margin. Signs are counted likewise. A percentage is null where the mean size is within the margin. Agreement between methods doesn't show that they're right.", "quantities": [{"quantity": "the energy to take up the last ligand from its acid, in eV", "methods_and_checks": ["A model of a step in thermal atomic layer etching. Materials and reagents are varied systematically, so this pair needn't be a known or workable etch. Each value is the energy of its equation's right side less the left, so a large positive one is a very unfavourable step. What isn't in square brackets is a gas. Each gas is the one written molecule, though some would condense or form dimers, as those of Al and Ga do strongly. Plane-wave PAW DFT, with no zero-point terms. Learned potentials proposed the structures, r²SCAN+rVV10 converged them, and any other method is a single point on those. RPBE has no dispersion term, so can put a state that dispersion binds, as it does a large adsorbed molecule, far too high. This sort missed our check against the temperatures at which chlorosilanes and TiCl₄ begin to etch fluoride powders, which tests only an order. Over 17 cases, the energy of an atom's whole removal from one flat face in r²SCAN+rVV10 put 28 of 38 like pairs (74%) in the measured order, where the mark was 75% and chance gives 50%. Those cases rest on seven slabs, and no other ligand or sort of surface was tested. With two or more ligands on the atom, one search alone can miss a far lower form. "], "members": [{"member": "1", "note": "[surface] + Hacac → [Zn with 1 acac] + HF. acac is acetylacetonate.", "r²SCAN+rVV10": -0.44, "HSE06-D3(BJ)": -0.43, "rev-vdW-DF2": -0.25, "RPBE": 0.48, "ωB97M-V": -0.49}, {"member": "2", "note": "[Zn with 1 acac] + Hacac → [Zn with 2 acac] + HF. With 2 acac, 1 of the surface's own F has gone to a new site, and that state's energy includes this, on which the methods can differ much. acac is acetylacetonate.", "r²SCAN+rVV10": -0.13, "HSE06-D3(BJ)": 0.02, "rev-vdW-DF2": 0.01, "RPBE": 1.46, "ωB97M-V": -0.19}], "agreement": {"margin": 0.03, "all methods but RPBE": {"on_each_member's_sign": {"agree": 1, "disagree": 0, "too_close_to_tell": 1}, "on_each_pair's_order": {"agree": 1, "disagree": 0}}, "all methods": {"on_each_member's_sign": {"agree": 0, "disagree": 2}, "on_each_pair's_order": {"agree": 1, "disagree": 0}}, "HSE06-D3(BJ) against r²SCAN+rVV10": {"on_each_member's_sign": {"agree": 1, "disagree": 0, "too_close_to_tell": 1}, "on_each_pair's_order": {"agree": 1, "disagree": 0}, "mean_difference": 0.08, "mean_absolute_difference_as_percent_of_the_mean_size": 28.1, "mean_absolute_difference_in_changes_between_members_as_percent_of_their_mean_size": 45.2}, "rev-vdW-DF2 against r²SCAN+rVV10": {"on_each_member's_sign": {"agree": 1, "disagree": 0, "too_close_to_tell": 1}, "on_each_pair's_order": {"agree": 1, "disagree": 0}, "mean_difference": 0.165, "mean_absolute_difference_as_percent_of_the_mean_size": 57.9, "mean_absolute_difference_in_changes_between_members_as_percent_of_their_mean_size": 16.1}, "ωB97M-V against r²SCAN+rVV10": {"on_each_member's_sign": {"agree": 2, "disagree": 0}, "on_each_pair's_order": {"agree": 1, "disagree": 0}, "mean_difference": -0.055, "mean_absolute_difference_as_percent_of_the_mean_size": 19.3, "mean_absolute_difference_in_changes_between_members_as_percent_of_their_mean_size": 3.2}, "RPBE against r²SCAN+rVV10": {"on_each_member's_sign": {"agree": 0, "disagree": 2}, "on_each_pair's_order": {"agree": 1, "disagree": 0}, "mean_difference": 1.25, "mean_absolute_difference_as_percent_of_the_mean_size": 440.4, "mean_absolute_difference_in_changes_between_members_as_percent_of_their_mean_size": 216.1}}}, {"quantity": "the energy for the atom to leave with its ligands, in eV", "methods_and_checks": ["A model of a step in thermal atomic layer etching. Materials and reagents are varied systematically, so this pair needn't be a known or workable etch. Each value is the energy of its equation's right side less the left, so a large positive one is a very unfavourable step. What isn't in square brackets is a gas. Each gas is the one written molecule, though some would condense or form dimers, as those of Al and Ga do strongly. Plane-wave PAW DFT, with no zero-point terms. Learned potentials proposed the structures, r²SCAN+rVV10 converged them, and any other method is a single point on those. RPBE has no dispersion term, so can put a state that dispersion binds, as it does a large adsorbed molecule, far too high. This sort missed our check against the temperatures at which chlorosilanes and TiCl₄ begin to etch fluoride powders, which tests only an order. Over 17 cases, the energy of an atom's whole removal from one flat face in r²SCAN+rVV10 put 28 of 38 like pairs (74%) in the measured order, where the mark was 75% and chance gives 50%. Those cases rest on seven slabs, and no other ligand or sort of surface was tested. With two or more ligands on the atom, one search alone can miss a far lower form. "], "members": [{"member": "1", "note": "[Zn with 1 acac] → [vacancy] + ZnF(acac). In r²SCAN+rVV10 the vacancy can heal by 0.7 eV.", "r²SCAN+rVV10": 3.93, "HSE06-D3(BJ)": 3.46, "rev-vdW-DF2": 2.96, "RPBE": 1.07, "ωB97M-V": 3.75}, {"member": "2", "note": "[Zn with 2 acac] → [vacancy] + Zn(acac)₂. With 2 acac, 1 of the surface's own F has gone to a new site, and that state's energy includes this, on which the methods can differ much. In r²SCAN+rVV10 the vacancy can heal by 0.7 eV.", "r²SCAN+rVV10": 3.49, "HSE06-D3(BJ)": 2.9, "rev-vdW-DF2": 2.54, "RPBE": -0.64, "ωB97M-V": 3.37}], "agreement": {"margin": 0.03, "all methods but RPBE": {"on_each_member's_sign": {"agree": 2, "disagree": 0}, "on_each_pair's_order": {"agree": 1, "disagree": 0}}, "all methods": {"on_each_member's_sign": {"agree": 1, "disagree": 1}, "on_each_pair's_order": {"agree": 1, "disagree": 0}}, "HSE06-D3(BJ) against r²SCAN+rVV10": {"on_each_member's_sign": {"agree": 2, "disagree": 0}, "on_each_pair's_order": {"agree": 1, "disagree": 0}, "mean_difference": -0.53, "mean_absolute_difference_as_percent_of_the_mean_size": 14.3, "mean_absolute_difference_in_changes_between_members_as_percent_of_their_mean_size": 27.3}, "rev-vdW-DF2 against r²SCAN+rVV10": {"on_each_member's_sign": {"agree": 2, "disagree": 0}, "on_each_pair's_order": {"agree": 1, "disagree": 0}, "mean_difference": -0.96, "mean_absolute_difference_as_percent_of_the_mean_size": 25.9, "mean_absolute_difference_in_changes_between_members_as_percent_of_their_mean_size": 4.5}, "ωB97M-V against r²SCAN+rVV10": {"on_each_member's_sign": {"agree": 2, "disagree": 0}, "on_each_pair's_order": {"agree": 1, "disagree": 0}, "mean_difference": -0.15, "mean_absolute_difference_as_percent_of_the_mean_size": 4.0, "mean_absolute_difference_in_changes_between_members_as_percent_of_their_mean_size": 13.6}, "RPBE against r²SCAN+rVV10": {"on_each_member's_sign": {"agree": 1, "disagree": 1}, "on_each_pair's_order": {"agree": 1, "disagree": 0}, "mean_difference": -3.5, "mean_absolute_difference_as_percent_of_the_mean_size": 94.2, "mean_absolute_difference_in_changes_between_members_as_percent_of_their_mean_size": 288.6}}}, {"quantity": "the energy of the whole removal from this site, in eV", "methods_and_checks": ["A model of a step in thermal atomic layer etching. Materials and reagents are varied systematically, so this pair needn't be a known or workable etch. Each value is the energy of its equation's right side less the left, so a large positive one is a very unfavourable step. What isn't in square brackets is a gas. Each gas is the one written molecule, though some would condense or form dimers, as those of Al and Ga do strongly. Plane-wave PAW DFT, with no zero-point terms. Learned potentials proposed the structures, r²SCAN+rVV10 converged them, and any other method is a single point on those. RPBE has no dispersion term, so can put a state that dispersion binds, as it does a large adsorbed molecule, far too high. This sort missed our check against the temperatures at which chlorosilanes and TiCl₄ begin to etch fluoride powders, which tests only an order. Over 17 cases, the energy of an atom's whole removal from one flat face in r²SCAN+rVV10 put 28 of 38 like pairs (74%) in the measured order, where the mark was 75% and chance gives 50%. Those cases rest on seven slabs, and no other ligand or sort of surface was tested. With two or more ligands on the atom, one search alone can miss a far lower form. "], "members": [{"member": "1", "note": "[surface] + Hacac → [vacancy] + ZnF(acac) + HF. In r²SCAN+rVV10 the vacancy can heal by 0.7 eV.", "r²SCAN+rVV10": 3.48, "HSE06-D3(BJ)": 3.03, "rev-vdW-DF2": 2.71, "RPBE": 1.56, "ωB97M-V": 3.27}, {"member": "2", "note": "[surface] + 2 Hacac → [vacancy] + Zn(acac)₂ + 2 HF. In r²SCAN+rVV10 the vacancy can heal by 0.7 eV.", "r²SCAN+rVV10": 2.92, "HSE06-D3(BJ)": 2.49, "rev-vdW-DF2": 2.3, "RPBE": 1.3, "ωB97M-V": 2.69}], "agreement": {"margin": 0.03, "all methods but RPBE": {"on_each_member's_sign": {"agree": 2, "disagree": 0}, "on_each_pair's_order": {"agree": 1, "disagree": 0}}, "all methods": {"on_each_member's_sign": {"agree": 2, "disagree": 0}, "on_each_pair's_order": {"agree": 1, "disagree": 0}}, "HSE06-D3(BJ) against r²SCAN+rVV10": {"on_each_member's_sign": {"agree": 2, "disagree": 0}, "on_each_pair's_order": {"agree": 1, "disagree": 0}, "mean_difference": -0.44, "mean_absolute_difference_as_percent_of_the_mean_size": 13.7, "mean_absolute_difference_in_changes_between_members_as_percent_of_their_mean_size": 3.6}, "rev-vdW-DF2 against r²SCAN+rVV10": {"on_each_member's_sign": {"agree": 2, "disagree": 0}, "on_each_pair's_order": {"agree": 1, "disagree": 0}, "mean_difference": -0.695, "mean_absolute_difference_as_percent_of_the_mean_size": 21.7, "mean_absolute_difference_in_changes_between_members_as_percent_of_their_mean_size": 26.8}, "ωB97M-V against r²SCAN+rVV10": {"on_each_member's_sign": {"agree": 2, "disagree": 0}, "on_each_pair's_order": {"agree": 1, "disagree": 0}, "mean_difference": -0.22, "mean_absolute_difference_as_percent_of_the_mean_size": 6.9, "mean_absolute_difference_in_changes_between_members_as_percent_of_their_mean_size": 3.6}, "RPBE against r²SCAN+rVV10": {"on_each_member's_sign": {"agree": 2, "disagree": 0}, "on_each_pair's_order": {"agree": 1, "disagree": 0}, "mean_difference": -1.77, "mean_absolute_difference_as_percent_of_the_mean_size": 55.3, "mean_absolute_difference_in_changes_between_members_as_percent_of_their_mean_size": 53.6}}}, {"quantity": "the energy of the whole removal from the bulk crystal, in eV", "methods_and_checks": ["A model of a step in thermal atomic layer etching. Materials and reagents are varied systematically, so this pair needn't be a known or workable etch. Each value is the energy of its equation's right side less the left, so a large positive one is a very unfavourable step. What isn't in square brackets is a gas. Each gas is the one written molecule, though some would condense or form dimers, as those of Al and Ga do strongly. Plane-wave PAW DFT, with no zero-point terms. Learned potentials proposed the structures, r²SCAN+rVV10 converged them, and any other method is a single point on those. RPBE has no dispersion term, so can put a state that dispersion binds, as it does a large adsorbed molecule, far too high. This sort missed our check against the temperatures at which chlorosilanes and TiCl₄ begin to etch fluoride powders, which tests only an order. Over 17 cases, the energy of an atom's whole removal from one flat face in r²SCAN+rVV10 put 28 of 38 like pairs (74%) in the measured order, where the mark was 75% and chance gives 50%. Those cases rest on seven slabs, and no other ligand or sort of surface was tested. With two or more ligands on the atom, one search alone can miss a far lower form. "], "members": [{"member": "1", "note": "[Zn's share of the crystal] + Hacac → ZnF(acac) + HF.", "r²SCAN+rVV10": 2.31, "HSE06-D3(BJ)": 2.02, "rev-vdW-DF2": 1.78, "RPBE": 1.0, "ωB97M-V": 2.14}, {"member": "2", "note": "[Zn's share of the crystal] + 2 Hacac → Zn(acac)₂ + 2 HF.", "r²SCAN+rVV10": 1.75, "HSE06-D3(BJ)": 1.48, "rev-vdW-DF2": 1.38, "RPBE": 0.75, "ωB97M-V": 1.56}], "agreement": {"margin": 0.03, "all methods but RPBE": {"on_each_member's_sign": {"agree": 2, "disagree": 0}, "on_each_pair's_order": {"agree": 1, "disagree": 0}}, "all methods": {"on_each_member's_sign": {"agree": 2, "disagree": 0}, "on_each_pair's_order": {"agree": 1, "disagree": 0}}, "HSE06-D3(BJ) against r²SCAN+rVV10": {"on_each_member's_sign": {"agree": 2, "disagree": 0}, "on_each_pair's_order": {"agree": 1, "disagree": 0}, "mean_difference": -0.28, "mean_absolute_difference_as_percent_of_the_mean_size": 13.8, "mean_absolute_difference_in_changes_between_members_as_percent_of_their_mean_size": 3.6}, "rev-vdW-DF2 against r²SCAN+rVV10": {"on_each_member's_sign": {"agree": 2, "disagree": 0}, "on_each_pair's_order": {"agree": 1, "disagree": 0}, "mean_difference": -0.45, "mean_absolute_difference_as_percent_of_the_mean_size": 22.2, "mean_absolute_difference_in_changes_between_members_as_percent_of_their_mean_size": 28.6}, "ωB97M-V against r²SCAN+rVV10": {"on_each_member's_sign": {"agree": 2, "disagree": 0}, "on_each_pair's_order": {"agree": 1, "disagree": 0}, "mean_difference": -0.18, "mean_absolute_difference_as_percent_of_the_mean_size": 8.9, "mean_absolute_difference_in_changes_between_members_as_percent_of_their_mean_size": 3.6}, "RPBE against r²SCAN+rVV10": {"on_each_member's_sign": {"agree": 2, "disagree": 0}, "on_each_pair's_order": {"agree": 1, "disagree": 0}, "mean_difference": -1.16, "mean_absolute_difference_as_percent_of_the_mean_size": 56.9, "mean_absolute_difference_in_changes_between_members_as_percent_of_their_mean_size": 55.4}}}, {"quantity": "the energy to take up the last ligand from another reagent, in eV", "methods_and_checks": ["A model of a step in thermal atomic layer etching. Materials and reagents are varied systematically, so this pair needn't be a known or workable etch. Each value is the energy of its equation's right side less the left, so a large positive one is a very unfavourable step. What isn't in square brackets is a gas. Each gas is the one written molecule, though some would condense or form dimers, as those of Al and Ga do strongly. Plane-wave PAW DFT, with no zero-point terms. Learned potentials proposed the structures, r²SCAN+rVV10 converged them, and any other method is a single point on those. RPBE has no dispersion term, so can put a state that dispersion binds, as it does a large adsorbed molecule, far too high. This sort missed our check against the temperatures at which chlorosilanes and TiCl₄ begin to etch fluoride powders, which tests only an order. Over 17 cases, the energy of an atom's whole removal from one flat face in r²SCAN+rVV10 put 28 of 38 like pairs (74%) in the measured order, where the mark was 75% and chance gives 50%. Those cases rest on seven slabs, and no other ligand or sort of surface was tested. With two or more ligands on the atom, one search alone can miss a far lower form. "], "members": [{"member": "1", "note": "[surface] + Sn(acac)₂ → [Zn with 1 acac] + SnF(acac).", "r²SCAN+rVV10": -0.67, "HSE06-D3(BJ)": -0.66, "rev-vdW-DF2": -0.51, "RPBE": -0.08, "ωB97M-V": -0.63}, {"member": "2", "note": "[Zn with 1 acac] + Sn(acac)₂ → [Zn with 2 acac] + SnF(acac). With 2 acac, 1 of the surface's own F has gone to a new site, and that state's energy includes this, on which the methods can differ much.", "r²SCAN+rVV10": -0.35, "HSE06-D3(BJ)": -0.21, "rev-vdW-DF2": -0.25, "RPBE": 0.89, "ωB97M-V": -0.34}], "agreement": {"margin": 0.03, "all methods but RPBE": {"on_each_member's_sign": {"agree": 2, "disagree": 0}, "on_each_pair's_order": {"agree": 1, "disagree": 0}}, "all methods": {"on_each_member's_sign": {"agree": 1, "disagree": 1}, "on_each_pair's_order": {"agree": 1, "disagree": 0}}, "HSE06-D3(BJ) against r²SCAN+rVV10": {"on_each_member's_sign": {"agree": 2, "disagree": 0}, "on_each_pair's_order": {"agree": 1, "disagree": 0}, "mean_difference": 0.075, "mean_absolute_difference_as_percent_of_the_mean_size": 14.7, "mean_absolute_difference_in_changes_between_members_as_percent_of_their_mean_size": 40.6}, "rev-vdW-DF2 against r²SCAN+rVV10": {"on_each_member's_sign": {"agree": 2, "disagree": 0}, "on_each_pair's_order": {"agree": 1, "disagree": 0}, "mean_difference": 0.13, "mean_absolute_difference_as_percent_of_the_mean_size": 25.5, "mean_absolute_difference_in_changes_between_members_as_percent_of_their_mean_size": 18.8}, "ωB97M-V against r²SCAN+rVV10": {"on_each_member's_sign": {"agree": 2, "disagree": 0}, "on_each_pair's_order": {"agree": 1, "disagree": 0}, "mean_difference": 0.025, "mean_absolute_difference_as_percent_of_the_mean_size": 4.9, "mean_absolute_difference_in_changes_between_members_as_percent_of_their_mean_size": 9.4}, "RPBE against r²SCAN+rVV10": {"on_each_member's_sign": {"agree": 1, "disagree": 1}, "on_each_pair's_order": {"agree": 1, "disagree": 0}, "mean_difference": 0.915, "mean_absolute_difference_as_percent_of_the_mean_size": 179.4, "mean_absolute_difference_in_changes_between_members_as_percent_of_their_mean_size": 203.1}}}, {"quantity": "the energy of the whole removal from this site by that reagent, in eV", "methods_and_checks": ["A model of a step in thermal atomic layer etching. Materials and reagents are varied systematically, so this pair needn't be a known or workable etch. Each value is the energy of its equation's right side less the left, so a large positive one is a very unfavourable step. What isn't in square brackets is a gas. Each gas is the one written molecule, though some would condense or form dimers, as those of Al and Ga do strongly. Plane-wave PAW DFT, with no zero-point terms. Learned potentials proposed the structures, r²SCAN+rVV10 converged them, and any other method is a single point on those. RPBE has no dispersion term, so can put a state that dispersion binds, as it does a large adsorbed molecule, far too high. This sort missed our check against the temperatures at which chlorosilanes and TiCl₄ begin to etch fluoride powders, which tests only an order. Over 17 cases, the energy of an atom's whole removal from one flat face in r²SCAN+rVV10 put 28 of 38 like pairs (74%) in the measured order, where the mark was 75% and chance gives 50%. Those cases rest on seven slabs, and no other ligand or sort of surface was tested. With two or more ligands on the atom, one search alone can miss a far lower form. "], "members": [{"member": "1", "note": "[surface] + Sn(acac)₂ → [vacancy] + ZnF(acac) + SnF(acac). In r²SCAN+rVV10 the vacancy can heal by 0.7 eV.", "r²SCAN+rVV10": 3.26, "HSE06-D3(BJ)": 2.8, "rev-vdW-DF2": 2.45, "RPBE": 0.99, "ωB97M-V": 3.12}, {"member": "2", "note": "[surface] + 2 Sn(acac)₂ → [vacancy] + Zn(acac)₂ + 2 SnF(acac). In r²SCAN+rVV10 the vacancy can heal by 0.7 eV.", "r²SCAN+rVV10": 2.47, "HSE06-D3(BJ)": 2.03, "rev-vdW-DF2": 1.78, "RPBE": 0.17, "ωB97M-V": 2.4}], "agreement": {"margin": 0.03, "all methods but RPBE": {"on_each_member's_sign": {"agree": 2, "disagree": 0}, "on_each_pair's_order": {"agree": 1, "disagree": 0}}, "all methods": {"on_each_member's_sign": {"agree": 2, "disagree": 0}, "on_each_pair's_order": {"agree": 1, "disagree": 0}}, "HSE06-D3(BJ) against r²SCAN+rVV10": {"on_each_member's_sign": {"agree": 2, "disagree": 0}, "on_each_pair's_order": {"agree": 1, "disagree": 0}, "mean_difference": -0.45, "mean_absolute_difference_as_percent_of_the_mean_size": 15.7, "mean_absolute_difference_in_changes_between_members_as_percent_of_their_mean_size": 2.5}, "rev-vdW-DF2 against r²SCAN+rVV10": {"on_each_member's_sign": {"agree": 2, "disagree": 0}, "on_each_pair's_order": {"agree": 1, "disagree": 0}, "mean_difference": -0.75, "mean_absolute_difference_as_percent_of_the_mean_size": 26.2, "mean_absolute_difference_in_changes_between_members_as_percent_of_their_mean_size": 15.2}, "ωB97M-V against r²SCAN+rVV10": {"on_each_member's_sign": {"agree": 2, "disagree": 0}, "on_each_pair's_order": {"agree": 1, "disagree": 0}, "mean_difference": -0.105, "mean_absolute_difference_as_percent_of_the_mean_size": 3.7, "mean_absolute_difference_in_changes_between_members_as_percent_of_their_mean_size": 8.9}, "RPBE against r²SCAN+rVV10": {"on_each_member's_sign": {"agree": 2, "disagree": 0}, "on_each_pair's_order": {"agree": 1, "disagree": 0}, "mean_difference": -2.29, "mean_absolute_difference_as_percent_of_the_mean_size": 79.8, "mean_absolute_difference_in_changes_between_members_as_percent_of_their_mean_size": 3.8}}}]}